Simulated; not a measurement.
{"formula": "Pd8AlSb2", "space_group": "Immm", "property": "optical response and colour of a metal", "method": {"name": "r²SCAN", "program": "dft", "known_error": "In our tests on 21 metals, its reflectance near 633 nm missed the measured one by 4 percentage points in the median, but by 19 to 28 in copper, TiN and AuAl₂, and in an earlier test by 38 in VN."}, "notes": ["The spectrum is that of independent particles, without local fields or spin–orbit coupling. The free electrons' damping isn't calculated, but taken as 0.1 eV. The transitions between bands are smeared by 0.1 eV, and their lifetimes, which would smooth peaks and dips, are left out.", "A reflectance is a flat surface's at normal incidence, and the colour is that of its mirror reflection in daylight. They and ε are means over polarisations. The film is free-standing and has that mean ε, and the sunlight is AM1.5G. The sphere is far smaller than the wavelength, and a value for a range is a mean over photon energy.", "The lowest plasmon is taken as the first energy at which ε₁ rises through zero with an ε₂ under 2, or under 5 if that zero is sharp."], "values": {"unscreened_plasma_energy_of_free_electrons_eV": 4.55, "least_unscreened_plasma_energy_over_polarisations_eV": 3.87, "polarisation_of_plasmon_and_onset": "along b", "lowest_plasmon_eV": null, "interband_onset_eV": null, "reflectance_percent": {"450 nm": 54, "550 nm": 59, "633 nm": 61, "650 nm": 61}, "permittivity_at_633_nm": {"ε1": -6.8, "ε2": 19}, "interband_ε2": {"0.5 eV": 54, "0.75 eV": 44, "1 eV": 40, "1.25 eV": 34, "1.5 eV": 27, "2 eV": 18, "3 eV": 9.1, "5 eV": 6.2}, "plasmonic_quality_−ε1/ε2_at_633_nm": 0.36, "colour_CIELAB": {"L*": 81, "a*": 0, "b*": 4, "C*": 4}, "sunlight_absorbed_by_an_opaque_piece_percent": 37, "daylight_through_a_10_nm_film_percent": 26, "width_of_hyperbolic_range_eV": 0.0, "absorption_of_a_small_sphere_in_water_um2_per_um3": {"400 to 700 nm": 20, "700 to 1350 nm": 4.6}, "mean_interband_ε2_from_800_to_2500_nm": 39}, "structure": {"cell": {"a": 4.076, "b": 7.46, "c": 11.824}, "sites": [["Pd", "4g", 0, 0.3, 0], ["Pd", "4i", 0, 0, 0.1337], ["Pd", "8l", 0, 0.2363, 0.3387], ["Al", "2b", 0, 0.5, 0.5], ["Sb", "4j", 0.5, 0, 0.3161]], "relaxed_in": "r²SCAN", "starting_structure": "a calculated one from the Alexandria database"}, "ground_state": {"method": "r²SCAN", "program": "dft", "energy_above_hull_meV_per_atom": 33, "magnetic_order": "none"}, "notes_on_the_results": {"notes": ["The free electrons' plasma energy is 4.55 eV (3.9 along a, 5.2 along b and 4.5 along c). The plasmon is given for light polarised along b, where the crystal conducts best. That polarisation's ε₁ first rises through zero at 3.72 eV, but with an ε₂ of 7.6 that is too damped to count as a plasmon. That polarisation has no plasmon up to 24 eV.", "For light polarised along b, the ε₂ of the transitions between bands is already over 1 at 0.3 eV, the lowest energy that is looked at, so no onset is given.", "At 633 nm, depending on the polarisation, it reflects 61% along a, 59% along b and 62% along c, a contrast of 3 points.", "The absorption of a small sphere of it in water has no strong, clear peak between 0.5 and 5 eV, but rises to 62 μm² per μm³ by 5 eV. The sphere's plasmon needs ε₁ near −3.5 and a small ε₂.", "From 6.00 eV to 7.62 eV, ε₁ is negative for one polarisation and positive for another, and that is the widest of several such stretches. But to count as hyperbolic it has to be larger in size than ε₂ in both, and no such range is 0.05 eV wide. Within that stretch it comes nearest at 7.16 eV, where ε is 0.52 + 4.7i along a, −0.49 + 4.1i along b and 0.29 + 4.7i along c."]}, "run_times": {"this_property": ["r²SCAN single point with independent-particle optics (11 atoms, 432 k-points, 184 bands, k·p interpolation between the k-points): 4.5 min on 4 vCPUs (AMD EPYC)."]}}